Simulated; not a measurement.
{"formula": "Tl3Pr2TbS6", "space_group": "C2/m", "property": "Bader charges", "method": {"name": "r²SCAN+rVV10, with Bader's analysis of the density", "program": "our DFT code", "known_error": "In our tests on ten compounds of lanthanides with 4f in the core, our DFT code's charge on the lanthanide was 0.03 to 0.08 e higher than VASP's, and no other element's differed by more."}, "notes": ["A Bader charge is not an oxidation state: in a salt it's usually smaller, and in an alloy it also counts how the atoms share the space.", "Our own script averages the atoms' charges, and gives any maximum of the density on a bond between two like atoms of a non-metal or metalloid to those atoms.", "The values leave out spin–orbit coupling.", "The remaining notes are on the crystal's structure and ground state.", "Pr and Tb are calculated as trivalent, with their 4f electrons held in the core, so those moments and levels are left out. Their PAW files are pslibrary's, regenerated with an added f projector that was set by agreement with VASP.", "The gap in r²SCAN+rVV10 is typically 20 to 30% too narrow, by our tests.", "The ground state's values with spin–orbit coupling are our DFT code's without it, plus the changes that VASP finds in r²SCAN, since our DFT code can't add it with our PAW files that hold 4f electrons in the core."], "structure": {"cell": {"a": 7.146, "b": 12.374, "c": 7.802, "beta": 107.76}, "sites": [["Tl", "2a", 0, 0, 0], ["Tl", "4g", 0, 0.3323, 0], ["Pr", "4h", 0, 0.1667, 0.5], ["Tb", "2d", 0, 0.5, 0.5], ["S", "4i", 0.2463, 0, 0.708], ["S", "8j", 0.2302, 0.3385, 0.7055]], "relaxed_in": "r²SCAN+rVV10", "starting_structure": "a calculated one from the Alexandria database"}, "values": {"mean_charges_e": {"Tl": 0.61, "Pr": 1.95, "Tb": 1.94, "S": -1.28}, "mean_basin_volumes_Å3": {"Tl": 30.3, "Pr": 19.8, "Tb": 16.4, "S": 30.3}}, "ground_state": {"method": "r²SCAN+rVV10", "program": "our DFT code", "energy_above_hull_meV_per_atom": 4, "magnetic_order_without_4f_moments": "none"}, "run_times": {"this_property": ["Our DFT code, r²SCAN+rVV10 single point with Bader charges (12 atoms, 135 k-points): 13 s on 16 vCPUs (Intel Xeon)."]}}